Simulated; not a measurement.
{"formula": "InAl2N3", "space_group": "Cmc2_1", "property": "elastic stiffness", "method": {"name": "r²SCAN, from the stresses under strains of about 1% with the atoms relaxed, at 0 K", "program": "dft", "known_error": "In our tests of r²SCAN on semiconductors and insulators without moments, the bulk modulus was typically 6% from the measured one (167 crystals), and the shear modulus 4%, mostly too high (57)."}, "notes": ["The constants are the independent ones, in Voigt's notation, with x along a and y in the plane of a and b.", "The first three moduli are a polycrystal's, as Hill's means of Reuss's and Voigt's bounds, and they give the sound speeds and the Debye temperature. The hydrostatic bulk modulus is a single crystal's, in the limit of zero pressure. The minimum conductivity is Cahill's estimate of what vibrations alone would carry in the same solid fully disordered, at high temperature, and isn't the crystal's.", "An elastically stable crystal can still have unstable vibrations.", "The remaining notes are on the crystal's structure and ground state.", "The gap in r²SCAN is typically 20 to 30% too narrow, by our tests."], "values": {"bulk_modulus_GPa": 186, "shear_modulus_GPa": 104, "young_modulus_GPa": 262, "poisson_ratio": 0.27, "elastically_stable": true, "elastic_constants_GPa": {"C11": 343, "C12": 127, "C13": 102, "C22": 335, "C23": 103, "C33": 334, "C44": 95.9, "C55": 94.1, "C66": 103}, "density_g_per_cm3": 4.92, "hydrostatic_bulk_modulus_GPa": 186, "bulk_modulus_bounds_GPa": [186, 186], "shear_modulus_bounds_GPa": [103, 104], "universal_anisotropy_index": 0.04, "bulk_over_shear_modulus": 1.8, "young_moduli_along_x_y_z_GPa": [282, 274, 289], "linear_compressibilities_along_x_y_z_per_TPa": [1.69, 1.75, 1.94], "longitudinal_sound_speed_km_per_s": 8.12, "transverse_sound_speed_km_per_s": 4.59, "mean_sound_speed_km_per_s": 5.1, "debye_temperature_K": 666, "minimum_lattice_thermal_conductivity_W_per_m_K": 1.9}, "structure": {"cell": {"a": 9.76, "b": 5.612, "c": 5.199}, "sites": [["In", "4a", 0, 0.178, 0], ["Al", "8b", 0.1717, 0.3368, 0.4945], ["N", "4a", 0, 0.2014, 0.5799], ["N", "8b", 0.185, 0.3514, 0.13]], "relaxed_in": "r²SCAN", "starting_structure": "a calculated one from the Materials Project"}, "ground_state": {"method": "r²SCAN", "program": "dft", "energy_above_hull_meV_per_atom": 7, "magnetic_order": "none"}, "run_times": {"this_property": ["r²SCAN relaxation in a fixed cell for the elastic constants, 5 runs (12 atoms, 120 k-points): from 10 s (5 steps) to 21 s (4 steps) on 16 vCPUs, summing to 75 s.", "r²SCAN relaxation in a fixed cell for the elastic constants (12 atoms, 120 k-points, 5 steps): 48 s on 4 vCPUs (Intel Xeon 6975P-C).", "Together these used 23 vCPU-minutes."]}}